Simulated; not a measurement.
{"what": "the Hf 4f XPS line, atom by atom", "series": ["the Hf 4f line in this stack, by the atom's bonds and depth, with typical atoms of the commonest and the most unlike bondings", "the core lines of HfO₂/SiO₂ on Si(001) and of stacks of the same bonding, by the high-κ layer's share of Zr", "the core lines of HfO₂/SiO₂ on Si(001) and of stacks of the same bonding, by the channel's share of Ge"], "stack": "HfO₂/SiO₂ on Si(001)", "model": "The clean cell has 289 atoms and is 10.9 × 10.9 Å in the plane. It repeats 16 Å of Si, 6 Å of amorphous SiO₂, 10 Å of amorphous HfO₂ and 6 Å of amorphous SiO₂, with no vacuum. The cell is a periodic stack of 16 Å of Si(001), at its own r²SCAN lattice in the plane, and 10 Å of amorphous HfO₂, of about 9.5 g/cm³, with 6 Å of amorphous SiO₂ between them on each side. The channel's two faces have 24 Si–O and 4 Si–H bonds, and 2 Si–Si between their own atoms. The film has just enough oxygen to close every shell. The learned potentials NEP89 and PET-MAD melted the film and cooled it over about 160 ps, with restraints that kept the faces' chosen bonds, the layers and a small dipole, and kept it from crystallising. It was chosen from several such quenches for a clean gap and a weak field in the channel, in r²SCAN. r²SCAN made and undid 24 defects in it, to let it settle, and relaxed its atoms and its period. A real interface has many local structures, and this is only one model.", "method": "XPS binding energies by ΔSCF in VASP 6.6.1, with plane waves to 420 eV and PAW potentials, in the screened hybrid HSE06, the meta-GGA r²SCAN and the GGA PBEsol, each self-consistent. A binding energy is the total energy with one core electron taken from one atom, less the ground state's, with the atoms held. The valence electrons relax about the hole. The hole is spherical and has no spin, and the other core electrons are frozen, so there are no multiplets, spin–orbit splittings, satellites or widths. The structures were relaxed beforehand in our DFT code's HSE06. The runs have the one k-point (¼, ¼, ¼). The electron leaves the cell, and the hole's periodic images are removed by this study's own solution of Komsa and Pasquarello's model, with the layers' calculated optical permittivities. That leaves a lone hole at its nearest interface, with the thick layer on each side going on for ever, and with any layer of under 8.5 Å between them as it is. No layer has free carriers. The PAW files are H, Hf_sv_GW, O and Si_GW. VASP's warning from BRMIX comes once, as a charged cell's run starts from neutral atoms' densities, and is harmless there. Where mixing didn't settle, a run went on by direct minimisation, and any error from FEXCP is that first try's.", "known_errors": "Against measurements, this study's HSE06 values (r²SCAN's at metals) were off on average by 0.32 eV (28.4%) in 55 shifts of atoms at interfaces or defects (with the right sign in 50 of the 51 of 0.3 eV or more), 0.33 eV (12.1%) in 16 shifts between layers (with the right sign in 16 of the 16 of 0.3 eV or more) and 0.42 eV (42% of a typical shift of 1 eV) in 38 lines counted from another element's or from a metal's Fermi level. Our marks are 25% with nine right signs in ten for each of the first two groups, and 0.5 eV for the third. By those, the first misses. Without GeO₂'s values, whose miss led us to change Ge's PAW file, the first group was 0.29 eV (26.6%) off, and the first misses. 49 more measured values have no calculated one. A measured peak's assignment to a bonding is itself often inferred, and some were measured on another shell, as Ga's and Ge's 3d. As a test of the frozen core, HSE06's shifts between gas molecules were set against all-electron ΔSCF in PySCF: Hf 4f was, on average over 3 shifts, 0.29 eV (21%) too large. In r²SCAN, a cell of twice the area moved six shifts in three clean stacks by up to 0.04 eV (4% of a shift of 1 eV), and a 4 × 4 mesh of k-points by up to 0.01. A shift between two layers includes this model's interface dipole. Its error can only be judged from the band offsets, which have the functional's own error too. In our DFT code's HSE06 its barrier for holes from Si into amorphous SiO₂, as a mean over its interfaces, is 0.61 eV (14%) under the median of 4 laboratories' measurements. In our DFT code's HSE06 its barrier for holes from amorphous HfO₂ into amorphous SiO₂, as a mean over its interfaces, is 0.54 eV (53%) under the median of 2 laboratories' measurements.", "notes": ["A hole and its periodic images can pull an empty level under the filled ones, and the lowest state then has electrons in that level, which sudden photoemission need not put there. Where that happened or was likely, or the run didn't settle, the value is instead that of the state which direct minimisation reaches from the ground state's orbitals, with no empty bands, of which VASP warns. That is so in HSE06, r²SCAN and PBEsol for Hf283, Hf176, Hf136, Hf140, Hf208, Hf204, Hf278 and Hf266."], "conventions": "A shift is positive where the binding energy is higher, and counts from a layer's mean line in the clean stack: Hf 4f from that of the amorphous HfO₂. A mean line is that of the layer's regular inner atoms, with their mean initial state and the mean screening of up to three of them. A shift's initial-state part is that of the core's Kohn–Sham level in the ground state, and its final-state part is the rest, which comes from how the hole is screened. Each binding energy is calculated as a difference from the same line in a gas. A shift uses no measured value. The valence edge of Si is its bulk's, at the layer's middle in the clean stack, in each functional's own bands, and a crystal's includes spin–orbit coupling. Its distance from this cell's last filled level is our DFT code's, with r²SCAN's for PBEsol. A measurement from the Fermi level is higher by that level's height over the edge. An IAO charge is an atom's charge in our DFT code's intrinsic atomic orbitals, in HSE06, without the hole. Atoms keep their numbers in the clean stack. A depth counts from the plane that divides two layers, which an interface's own atoms can lie on either side of. Interface 1 is the upper (001) face of Si under SiO₂. Interface 2 is the first interface of SiO₂ with HfO₂. Interface 3 is the second interface of SiO₂ with HfO₂. Interface 4 is the lower (001) face of Si under SiO₂.", "mean_lines": [{"line": "Hf 4f", "layer": "amorphous HfO₂", "inner_atoms": 13, "of_which_a_hole_counts_in_the_mean": 3, "shift_eV": "the zero", "Hf 4f binding energy from the valence edge of Si, less that of gaseous HfF₄ from the vacuum, eV": {"HSE06": -8.32, "r²SCAN": -8.02, "PBEsol": -7.92}, "standard_deviation_of_their_initial_state_shifts_in_PBEsol_eV": 0.19, "slope_of_the_layer's_initial_state_shifts_along_z_in_PBEsol_eV_per_nm": 0.02, "part of the line that is screening by the other layers, in the continuum model, eV": 0.01}], "atoms_with_a_hole": [{"atom": "Hf140", "place": "0.7 Å into the amorphous SiO₂ from interface 2", "bonds_angstrom": {"O201": 1.958, "O252": 2.011, "O173": 2.015, "O286": 2.029, "O139": 2.181}, "iao_charge": 1.69, "Hf 4f shift, eV": {"HSE06": 0.68, "r²SCAN": 0.65, "PBEsol": 0.65}, "parts_of_PBEsol's_shift_eV": {"initial_state": 0.38, "final_state": 0.27}}, {"atom": "Hf208", "place": "2.1 Å into the amorphous HfO₂ from interface 2", "bonds_angstrom": {"O128": 2.08, "O286": 2.115, "O277": 2.143, "O125": 2.159, "O256": 2.173, "O200": 2.265, "O273": 2.348, "O173": 2.462}, "iao_charge": 1.54, "Hf 4f shift, eV": {"HSE06": 0.35, "r²SCAN": 0.36, "PBEsol": 0.33}, "parts_of_PBEsol's_shift_eV": {"initial_state": 0.33, "final_state": 0.0}}, {"atom": "Hf176", "place": "4.0 Å into the amorphous HfO₂ from interface 2", "bonds_angstrom": {"O234": 2.067, "O124": 2.109, "O238": 2.113, "O128": 2.13, "O284": 2.144, "O212": 2.182, "O200": 2.302}, "iao_charge": 1.55, "Hf 4f shift, eV": {"HSE06": 0.06, "r²SCAN": 0.07, "PBEsol": 0.06}, "parts_of_PBEsol's_shift_eV": {"initial_state": 0.07, "final_state": -0.01}}, {"atom": "Hf283", "place": "4.9 Å into the amorphous HfO₂ from interface 2", "bonds_angstrom": {"O149": 1.965, "O128": 2.033, "O273": 2.106, "O227": 2.117, "O279": 2.172, "O212": 2.202}, "iao_charge": 1.56, "Hf 4f shift, eV": {"HSE06": 0.06, "r²SCAN": 0.05, "PBEsol": 0.05}, "parts_of_PBEsol's_shift_eV": {"initial_state": 0.06, "final_state": -0.01}}, {"atom": "Hf136", "place": "3.7 Å into the amorphous HfO₂ from interface 3", "bonds_angstrom": {"O226": 1.978, "O167": 2.039, "O124": 2.074, "O288": 2.091, "O238": 2.096, "O165": 2.352}, "iao_charge": 1.57, "Hf 4f shift, eV": {"HSE06": -0.23, "r²SCAN": -0.23, "PBEsol": -0.23}, "parts_of_PBEsol's_shift_eV": {"initial_state": -0.24, "final_state": 0.01}}, {"atom": "Hf204", "place": "2.8 Å into the amorphous HfO₂ from interface 3", "bonds_angstrom": {"O240": 1.891, "O219": 2.03, "O193": 2.032, "O288": 2.087, "O137": 2.196}, "iao_charge": 1.59, "Hf 4f shift, eV": {"HSE06": -0.06, "r²SCAN": -0.07, "PBEsol": -0.05}, "parts_of_PBEsol's_shift_eV": {"initial_state": -0.18, "final_state": 0.13}}, {"atom": "Hf278", "place": "0.3 Å into the amorphous SiO₂ from interface 3", "bonds_angstrom": {"O157": 1.962, "O184": 2.039, "O235": 2.093, "O226": 2.118, "O191": 2.236, "O186": 2.256, "O145": 2.397}, "iao_charge": 1.61, "Hf 4f shift, eV": {"HSE06": 0.05, "r²SCAN": 0.07, "PBEsol": 0.06}, "parts_of_PBEsol's_shift_eV": {"initial_state": -0.11, "final_state": 0.17}}, {"atom": "Hf266", "place": "0.8 Å into the amorphous SiO₂ from interface 3", "bonds_angstrom": {"O184": 1.947, "O155": 1.991, "O187": 2.084, "O145": 2.112, "O219": 2.16, "O192": 2.489}, "iao_charge": 1.65, "Hf 4f shift, eV": {"HSE06": 0.47, "r²SCAN": 0.46, "PBEsol": 0.45}, "parts_of_PBEsol's_shift_eV": {"initial_state": 0.22, "final_state": 0.23}}], "agreement_of_the_functionals_on_those_shifts": {"margin": 0.1, "all methods": {"on_each_atom's_sign": {"agree": 4, "disagree": 0, "too_close_to_tell": 4}, "on_each_pair's_order": {"agree": 23, "disagree": 0, "too_close_to_tell": 5}}, "r²SCAN against HSE06": {"on_each_atom's_sign": {"agree": 4, "disagree": 0, "too_close_to_tell": 4}, "on_each_pair's_order": {"agree": 24, "disagree": 0, "too_close_to_tell": 4}, "mean_difference": -0.0025, "mean_absolute_difference_as_percent_of_the_mean_size": 5.1, "mean_absolute_difference_in_changes_between_atoms_as_percent_of_their_mean_size": 5.2}, "PBEsol against HSE06": {"on_each_atom's_sign": {"agree": 4, "disagree": 0, "too_close_to_tell": 4}, "on_each_pair's_order": {"agree": 24, "disagree": 0, "too_close_to_tell": 4}, "mean_difference": -0.0075, "mean_absolute_difference_as_percent_of_the_mean_size": 5.1, "mean_absolute_difference_in_changes_between_atoms_as_percent_of_their_mean_size": 5.0}}, "PBEsol's initial-state shifts of all the Hf atoms, with no hole": [{"layer": "amorphous HfO₂", "bonded_to": "five O", "atoms": 2, "mean_eV": 0.1, "range_eV": [-0.18, 0.38]}, {"layer": "amorphous HfO₂", "bonded_to": "six O", "atoms": 18, "mean_eV": -0.05, "range_eV": [-0.41, 0.22]}, {"layer": "amorphous HfO₂", "bonded_to": "seven O", "atoms": 12, "mean_eV": -0.02, "range_eV": [-0.32, 0.38]}, {"layer": "amorphous HfO₂", "bonded_to": "eight O", "atoms": 1, "mean_eV": 0.33}], "median minutes for one hole on 32 CPUs, with each functional starting from the last one's orbitals": {"PBEsol": 4.1, "r²SCAN": 9.6, "HSE06": 330.4}, "run_times": ["single points of the ground state in VASP, in PBEsol, then r²SCAN, then HSE06 (289 atoms): 4,822 s on 32 vCPUs (AMD EPYC).", "single points with a core hole and no empty bands in VASP, from PBEsol's ground state, in PBEsol, then r²SCAN, then HSE06, 8 runs (289 atoms): 19,637 to 24,593 s each on 32 vCPUs (AMD EPYC, Intel Xeon).", "single points with a core hole and no empty bands in VASP, from PBEsol's ground state, in PBEsol, then r²SCAN, 2 runs (289 atoms): 1,623 to 2,307 s each on 32 vCPUs (AMD EPYC)."]}